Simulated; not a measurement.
{"formula": "ScHfV2O6", "space_group": "P1", "property": "relaxed structure and formation energy", "method": {"name": "r²SCAN+U (U = 1 eV on V)", "program": "dft", "known_error": "On oxides and halides with a U in our tests, it missed measured formation enthalpies by 0.03 eV per atom and volumes by 1% on average. Its competing phases and elements may have used any of our builds. Put on one zero, their energies agreed within 0.13 meV per atom in nine of ten, but about one magnetic run in fifty ended in another state."}, "notes": ["A learned potential took the relaxation's first steps, and DFT finished it. No distortion of lower symmetry was looked for, except any that an order of spins or orbitals brings, so the crystal may be unstable against one.", "The values with spin–orbit coupling rest on a further run, with no atom moved and the spins started along c. All the others leave it out.", "The hull is built from a list of measured and predicted phases of these elements, in the same method. Most of those were relaxed by a learned potential and then loosely by DFT, which in a few left the potential's cell as it was.", "The energies of the metals with a U, and of O₂, F₂ and Cl₂, each have a shift that is fitted to measured formation enthalpies.", "A label such as V1 counts that element's sites, in the structure's order.", "The formation energy is relative to hcp Sc (ferromagnetic in r²SCAN, unlike the real metal; the moments lower that metal by about 40 meV per Sc atom), hcp Hf, V's fitted energy and O₂'s fitted energy.", "Our list of phases has no other structure of this formula, so none was compared.", "Its gap is called direct or indirect in the zone of the magnetic cell, which is twice as large as the crystal's primitive cell and folds its bands.", "In our tests on oxides, the gap in r²SCAN with a U missed measured ones by 0.5 eV on average, and was about as often too wide as too narrow.", "r²SCAN+U can choose the wrong magnetic order, or give one to a crystal that really has none.", "With a U, an order of the d orbitals can distort a crystal far more than it really does."], "caution": "Some of these results are doubtful; see the notes after them.", "structure": {"cell": {"a": 5.227, "b": 5.241, "c": 5.587, "alpha": 117.38, "beta": 90.04, "gamma": 119.63}, "sites": [["Sc", "1a", 0, 0, 0], ["Hf", "1a", 0.5024, 0.9967, 0.4991], ["V", "1a", 0.2998, 0.5909, 0.8895], ["V", "1a", 0.7986, 0.5872, 0.3863], ["O", "1a", 0.1001, 0.7773, 0.1758], ["O", "1a", 0.1998, 0.7716, 0.6842], ["O", "1a", 0.3936, 0.4885, 0.1779], ["O", "1a", 0.5789, 0.4778, 0.6863], ["O", "1a", 0.6911, 0.0812, 0.1833], ["O", "1a", 0.8993, 0.0932, 0.6825]], "relaxed_in": "r²SCAN+U (U = 1 eV on V)", "before_relaxation": {"source": "a calculated one from the Alexandria database", "space_group": "R3", "cell": {"a": 5.305, "c": 14.424}, "sites": [["Sc", "3a", 0, 0, 0], ["Hf", "3a", 0, 0, 0.5004], ["V", "3a", 0, 0, 0.2051], ["V", "3a", 0, 0, 0.7043], ["O", "9b", 0.006, 0.7114, 0.6063], ["O", "9b", 0.0224, 0.3525, 0.7713]]}}, "values": {"formation_energy_eV_per_atom": -3.179, "energy_above_hull_meV_per_atom": 36, "band_gap_eV": 0.7, "gap_is_direct": false, "least_direct_gap_eV": 0.72, "density_g_per_cm3": 6.2, "volume_Å3_per_atom": 11.29, "magnetic_order": "antiferromagnetic", "kind_of_order_is_decided_in_this_method": true, "net_moment_μB_per_formula_unit": 0.0, "formation_energy_with_spin_orbit_eV_per_atom": -3.178, "band_gap_with_spin_orbit_eV": 0.7, "dimensions_of_bonding": 3, "is_polar": true, "nearest_neighbours_Å": {"V–O": 1.99, "Hf–O": 2.02, "Sc–O": 2.03}, "neighbours": {"Sc": "6 O at 2.03 to 2.24 Å [ScO₆ octahedron, uneven bonds, angles 78 to 104°]", "Hf": "6 O at 2.02 to 2.18 Å [HfO₆ octahedron, angles 75 to 103°]", "V1": "6 O at 1.99 to 2.10 Å [VO₆ octahedron, angles 80 to 100°]", "V2": "6 O at 2.09 to 2.17 Å [VO₆ octahedron, angles 81 to 100°]", "O1, O2, O3, O4, O5 and O6": "2 V at 1.99 to 2.17 Å, 1 Sc at 2.03 to 2.24 Å and 1 Hf at 2.02 to 2.18 Å"}, "shortest_distances_of_other_pairs_Å": {"Hf–V": 2.89, "Sc–V": 2.91, "Sc–Hf": 3.81, "V–V": 3.82}, "lowest_mixture_of_other_formulas": [{"formula": "HfO2", "space_group": "P2_1/c", "share_of_atoms": 0.3, "formation_energy_eV_per_atom": -3.9, "structure_is_from": "the Materials Project"}, {"formula": "V5O6", "space_group": "P-1", "share_of_atoms": 0.275, "formation_energy_eV_per_atom": -2.315, "structure_is_from": "our own calculations"}, {"formula": "Sc2O3", "space_group": "Ia-3", "share_of_atoms": 0.25, "formation_energy_eV_per_atom": -3.946, "structure_is_from": "the Materials Project"}, {"formula": "V3O4", "space_group": "I4_1md", "share_of_atoms": 0.175, "formation_energy_eV_per_atom": -2.413, "structure_is_by_analogy": true}], "energy_above_that_mixture_meV_per_atom": 36}, "notes_on_the_results": {"notes": ["The crystal's relaxation began in space group R3 with 10 atoms in the primitive cell, and didn't keep that symmetry.", "Through its 6 O, Sc shares a face with 1 V, edges with 3 V, and corners with 6 Hf and 3 V. Through its 6 O, Hf shares a face with 1 V, edges with 3 V, and corners with 6 Sc and 3 V. Through its 6 O, V1 shares a face with 1 Hf, edges with 3 Sc, and corners with 3 Hf and 6 V (V–O–V 134 to 135°). Through its 6 O, V2 shares a face with 1 Sc, edges with 3 Hf, and corners with 3 Sc and 6 V (V–O–V 134 to 135°).", "Against the structure on which the magnetic orders were first compared, the lowest one's relaxation strains the crystal by up to 1.0%.", "Occupations of the d shells' natural orbitals, out of 1 for each spin, with U = 1 eV on V: V2, majority 0.95, 0.94, 0.89, 0.17 × 2 and minority 0.14 × 2, 0.05 × 3; V1, majority 0.98, 0.97, 0.27, 0.21 × 2 and minority 0.22, 0.19, 0.09, 0.07 × 2.", "The electrons with a U may settle in several states, and this is the lowest that a search found in this cell. The orbitals with a U have less symmetry than the starting structure, and the atoms were free to follow."]}, "run_times": {"relaxation_and_ground_state": ["The learned potential PET-OMat, first guess at the structure, which DFT may not use (10 atoms): 11 s on 4 vCPUs (AMD EPYC).", "r²SCAN+U single point, 9 runs: from 10 s (10 atoms, 196 k-points, light settings) to 24 s (20 atoms, 24 k-points, spin-polarised, light settings) on 4 vCPUs, summing to 2.5 min.", "r²SCAN+U single point, 11 runs (spin-polarised): from 10 s (20 atoms, 98 k-points, light settings) to 66 s (20 atoms, 256 k-points) on 16 vCPUs, summing to 5.7 min.", "r²SCAN+U search for the lowest filling of the orbitals, 2 runs (spin-polarised, light settings): 34 s (20 atoms, 18 k-points) and 46 s (10 atoms, 25 k-points) on 4 vCPUs (AMD EPYC).", "r²SCAN+U relaxation, 5 runs (spin-polarised): from 14 s (10 atoms, 196 k-points, 5 steps) to 1.7 min (20 atoms, 90 k-points, 8 steps) on 16 vCPUs (AMD EPYC), summing to 3.9 min.", "r²SCAN+U single point with band energies, 3 runs (20 atoms, spin-polarised): from 17 s (60 k-points, bands at 13 k-points) to 92 s (256 k-points, bands at 285 k-points) on 16 vCPUs (AMD EPYC), summing to 2.8 min.", "r²SCAN+U+SOC single point with band energies (20 atoms, 60 k-points, bands at 13 k-points): 45 s on 16 vCPUs (AMD EPYC).", "Together these used 3.8 vCPU-hours."]}}